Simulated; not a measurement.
{"formula": "Ag3SiTe4", "space_group": "I-42m", "property": "plasma frequency and Fermi velocity", "method": {"name": "r²SCAN+rVV10", "program": "The DFT code and BoltzTraP2 26.3.1", "known_error": "In our tests on 28 metals, its plasma frequencies missed the measured ones by 13% in the median and were mostly too high, most of all in the magnets Fe and FeSn, at 1.7 and 2.6 times the measured."}, "notes": ["BoltzTraP2 interpolated the bands from 288 irreducible k-points. The sums over the Fermi surface are at 300 K, without spin–orbit coupling. The plasma frequency is Drude's, unscreened. All electrons are taken to have one mean free path λ, which isn't calculated. Correlations that make electrons heavier are left out."], "values": {"plasma_frequency_eV": 2.49, "rms_fermi_velocity_1e5_m_per_s": 3.02, "resistivity_times_mean_free_path_1e-16_ohm_m2": 26.4, "lowest_plasma_frequency_eV": 2.42, "highest_plasma_frequency_eV": 2.53, "resistivity_times_mean_free_path_along_best_axis_1e-16_ohm_m2": 24.2, "resistivity_times_mean_free_path_along_worst_axis_1e-16_ohm_m2": 32.2}, "structure": {"cell": {"a": 6.213, "c": 12.415}, "sites": [["Ag", "2a", 0, 0, 0], ["Ag", "4d", 0, 0.5, 0.25], ["Si", "2b", 0, 0, 0.5], ["Te", "8i", 0.2339, 0.2339, 0.381]], "relaxed_in": "r²SCAN+rVV10", "starting_structure": "a calculated one from the Alexandria database"}, "ground_state": {"method": "r²SCAN+rVV10", "program": "dft", "energy_above_hull_meV_per_atom": 30, "magnetic_order": "none"}, "notes_on_the_results": {"notes": ["The plasma frequency is 2.53 eV in the ab plane and 2.42 along c, with a root mean square of 2.49. On their own k-mesh, these sums have 0.78 states per eV and atom at the Fermi level.", "The resistivity times λ is 24.2 × 10⁻¹⁶ Ω m² in the ab plane and 32.2 along c, with a harmonic mean of 26.4."]}, "run_times": {"this_property": ["r²SCAN+rVV10 single point with band energies (8 atoms, 200 k-points, bands at 46 k-points): 31 s on 4 vCPUs (AMD EPYC).", "r²SCAN+rVV10 single point with band energies, 4 runs (8 atoms, 200 k-points): from 13 s (bands at 89 k-points) to 37 s (bands at 320 k-points) on 16 vCPUs (AMD EPYC), summing to 98 s.", "BoltzTraP2, band interpolation and Boltzmann transport, 3 runs (8 atoms, 3 bands): from 4 s (46 irreducible k-points) to 4 s (288 irreducible k-points) on 4 vCPUs (AMD EPYC), summing to 12 s.", "Together these used 29 vCPU-minutes."]}}